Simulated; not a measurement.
{"formula": "BiScS3", "space_group": "P2_1/m", "property": "point defect", "of": {"defect": "Sm on Bi's site"}, "method": {"name": "r²SCAN+rVV10 supercell at one k-point, searched from several starting structures in PBEsol, corrected for its size, and set against HSE06's band edges, with the 4f electrons of Sm held in the core, as many as Sm³⁺ has", "program": "VASP 6.6.1, with our DFT code for the band edges and the permittivity, and pydefect 0.10.1 for the correction", "known_error": "This sort of defect wasn't checked systematically, but donors' levels deeper than 0.1 eV were 0.4 eV from measured ones on average, and anion vacancies' 0.6 eV; any level at which the 4f shell of Sm gains or loses an electron is missing, and so is any charge that needs one; formation energies were 0.5 eV off for Schottky and Frenkel pairs, nearly all in halides, and a like calculation of neutral oxygen vacancies was 0.8 eV off."}, "notes": ["Charges from +4 to −2 were calculated, in a supercell of 50 atoms whose images lie 10.0 Å apart. There, at one mean-value k-point, away from Γ, VASP relaxed 23 defect structures with PBEsol, and then, with r²SCAN+rVV10, the best at each charge that the defect held. A relaxation stops, often at its first step in the second functional, once it is predicted to gain under 4 meV more in the first or 8 meV in the second, and that gain is counted. One that runs out of steps may have up to 50 meV left. The size correction (after Kumagai and Oba) uses a static permittivity of 13 to 47 by axis.", "The 4f electrons of Sm are held in the core, so any band edge, level or trapping that they would bring is left out.", "An electron that might trap itself beside it wasn't sought. Only the nearest neighbours are listed, so longer bonds may be left out.", "The remaining notes are on the crystal's structure and ground state.", "Without spin–orbit coupling, the gap in r²SCAN+rVV10 of a compound of Pb, Bi or Po can be far wider than the real one, as it is in PbTe and Bi₂Te₃.", "With spin–orbit coupling a gap in r²SCAN+rVV10 is usually too narrow, so it needn't be nearer the real one than the gap without."], "caution": "Some of these results are doubtful; see the notes after them.", "values": {"host_band_gap_eV": 1.81, "stable_charges": [0], "transition_levels": [], "formation_energy_with_fermi_level_at_valence_band_top_eV": {"+3": 0.8, "+2": 0.58, "0": 0.31}, "formation_energy_with_fermi_level_in_mid_gap_eV": 0.31, "growth_for_these_energies": {"favours_the_defect": "most", "chemical_potentials_from_elements_at_0_K_eV": {"Sm": -5.04, "Bi": 0.0}, "in_equilibrium_with": ["the phases into which the crystal would decompose, in its place", "solid Bi₂S₃ from the Materials Project", "solid Sc₂S₃ from the Materials Project", "solid SmScS₃ from the Materials Project"]}}, "structure": {"cell": {"a": 6.365, "b": 3.831, "c": 10.6, "beta": 103.85}, "sites": [["Bi", "2e", 0.1316, 0.25, 0.1599], ["Sc", "2e", 0.2622, 0.25, 0.5174], ["S", "2e", 0.5184, 0.25, 0.3557], ["S", "2e", 0.7262, 0.25, 0.9698], ["S", "2e", 0.9536, 0.25, 0.6301]], "relaxed_in": "r²SCAN+rVV10", "starting_structure": "a calculated one from the Alexandria database"}, "ground_state": {"method": "r²SCAN+rVV10", "program": "our DFT code", "energy_above_hull_meV_per_atom": 50, "magnetic_order": "none"}, "notes_on_the_results": {"notes": ["Aligned by the mean electrostatic potential, HSE06's valence-band top lies 0.22 eV below r²SCAN+rVV10's, and its conduction-band bottom 0.24 eV above r²SCAN+rVV10's, whose gap is 1.35 eV with the supercell's settings. These values leave out spin–orbit coupling, which narrows the ground state's gap by 0.29 eV. Unless it is said below, a deep level stays put while those edges move, so its depth changes by that edge's shift.", "The defect is neutral at every Fermi level, with no level in the gap. No positive state was found to be stable in the gap (though the crossing (+2/0) lies only 0.13 eV inside the valence band).", "At a charge of 0, it has 6 S at 2.75 to 2.90 Å, where Bi had 6 S at 2.64 to 3.08 Å.", "At a charge of +2 it or the atoms near it can rearrange, but the best such structure that was found misses being stable by 0.27 eV where it comes nearest: it has 6 S at 2.75 to 3.01 Å, where Bi had 6 S at 2.64 to 3.08 Å, and lies 0.7 Å off the site, and 2 S atoms have moved 0.9 Å off their sites, and two S have formed a bond of 2.08 Å.", "The competing phases have Sm only as trivalent, so a real phase with another valence could raise the defect's least cost. These energies put the crystal 50 meV per atom above its competing phases of other formulas, so it is taken as level with them, which narrows the chemical potentials' range or fixes them.", "With the Fermi level at the valence-band top, the formation energy is 1.70 eV at a charge of +4. By these runs that charge is never stable, and in a larger cell the defect may not keep it."]}, "run_times": {"this_property": ["Our DFT code, r²SCAN single point, 2 runs (10 atoms): 9 s (36 k-points) and 20 s (150 k-points) on 4 vCPUs (AMD EPYC).", "Our DFT code, r²SCAN single point with band energies (10 atoms, 36 k-points, bands at 101 k-points): 8 s on 16 vCPUs (AMD EPYC).", "Our DFT code, r²SCAN single point with band energies, 2 runs (10 atoms, 36 k-points): 10 s (bands at 24 k-points) and 13 s (bands at 10 k-points) on 4 vCPUs (AMD EPYC).", "Our DFT code, HSE06 single point with band energies (10 atoms, 60 k-points, bands at 1 k-point): 2.0 min on 16 vCPUs (AMD EPYC).", "Our DFT code, r²SCAN single point with band energies (10 atoms, 80 k-points, bands at 4 k-points): 11 s on 4 vCPUs (AMD EPYC).", "Our DFT code, r²SCAN DFPT Γ-point phonons, permittivity and Born charges with their ground state (10 atoms, 60 k-points, further k-points of its own for the field's response): 32 s on 16 vCPUs (AMD EPYC).", "pydefect, finite-size charge corrections, 27 runs: 2 to 7 s each on 4 vCPUs (AMD EPYC), summing to 90 s.", "Its runs, timed or not, include those on the perfect crystal, and any on an element, but not those behind its hull of competing phases."]}}